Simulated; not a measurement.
{"material": "amorphous Nb₂O₅", "defect": "H in place of O", "method": "These results are calculated by density functional theory, in the hybrid HSE06 unless a key names another functional. The film is modelled by 6 periodic cells, with no surface, which were chosen from 8 for a low energy and a wide gap. First the learned potential PET-MAD-S 1.6 quenched them from the melt at about 60 K/ps, with springs to keep hot anions from pairing. r²SCAN then aged each by keeping whichever of over 100 local disturbances lowered it, and r²SCAN+rVV10 relaxed it to zero stress. Plain r²SCAN then relaxed its atoms once more. Each site is a random O atom of a cell. The film only relaxes about the defect, and isn't melted or annealed with it, so an impurity that was there during growth may be bonded otherwise. Our plane-wave PAW DFT code relaxed each charge at fixed volume and spin, first in r²SCAN (500 eV) from distorted starts and from the neighbouring charges' structures, and then in HSE06 (450 eV) from the best of those, at Γ. Spin–orbit coupling and zero-point motion are left out. Charged cells have Kumagai and Oba's correction, and vertical levels that of Gake et al., both in our own code, with the film's dielectric constants from perturbation theory in r²SCAN, at Γ in one to three of its cells.", "known_error": "In our tests, mostly on vacancies, H and main-group guests in oxides and nitrides, a site's thermodynamic level in HSE06 moved by 0.05 eV in VASP at the same structures (root mean square), by 0.2 in a cell four times as large, and by 0.2 with 60% more starts, which moved a mean of six sites by 0.1. Most hardly moved, and a few by 1 eV or more. Those starts moved HSE06's vertical levels by 0.4 eV, and formation energies in both HSE06 and r²SCAN by 0.2, apart from two sites in Si₃N₄. Where we compared them, HSE06's gaps of such cells lay from about 1.5 eV under measured ones (SiO₂ and AlN) to about 1 over (Nb₂O₅), so whether a level near an edge is in a real film's gap isn't settled.", "check_against_measurements": "In HSE06, eleven vertical levels in amorphous oxides were 0.9 eV from measured absorption, photoemission and detrapping energies (root mean square), which misses our bar of 0.6, though an absorption also has the attraction that these leave out. The error in a change was 1.2 eV, against 2.1 for predicting none. HSE06's thermodynamic levels in two silicate glasses failed against redox potentials in melts: under 80% of pairs were in order, and changes were worse than predicting none. A melt compensates each charge and these cells don't, and the errors follow the defect's charge, by about 1 eV for each unit.", "warnings": ["Some of these results are doubtful; see the notes after them."], "definitions": "A level is the Fermi level at which two relaxed charges are equal in energy, whatever barrier lies between them. A vertical level keeps the atoms of its first charge, and has no attraction between electron and hole. Each method's edges are its own highest filled and lowest empty levels of the same cell with nothing added. They can be tail states, and they and the film's own traps can lie on the miscoordinated atoms that a fast quench leaves. U is the level at which a charge gains an electron less that at which it loses one. It is given only at sites where every carrier is on or beside the defect, so its mean needn't be the difference of the mean levels. A carrier counts as spread if under about half of it lies in a sphere of 15 atoms' volume. So small a cell can't hold a shallow, hydrogen-like state. A state with no unpaired electron is spin-restricted. Each method has its own state of each charge, which is the lowest that it found, except that one with a spread carrier has to be 0.7 eV lower to count, and one with a carrier trapped elsewhere 0.5 eV. Charges that weren't tried can be lower, as the film itself can trap further carriers. A bond is any contact within 0.45 Å of the covalent radii's sum that no third atom bridges at over 80°. Formation energies have the Fermi level at the method's own valence edge, and exchange atoms with H₂ molecules and O₂ molecules. They leave out what the glass itself gained, where undoing the defect shows a gain. An atom's spin or share is that in its Voronoi cell.", "charges_tried": ["+1", "0", "−1"], "site": "4 of 6", "place_angstrom": [4.86, 10.95, 9.82], "bonds_of_the_O_that_was_there_in_r2scan": "Nb at 1.95, Nb at 1.97, Nb at 2.24 Å", "the_host_cells_atoms_by_number_of_bonds_in_r2scan": {"Nb": {"5": 10, "6": 20}, "O": {"2": 56, "3": 18, "4": 1}}, "structure_before_relaxing_made_from_the_r2scan_host": {"lattice_angstrom": [[11.146, -0.055, -0.08], [-0.055, 11.798, -0.099], [-0.082, -0.099, 11.873]], "positions_angstrom": {"Nb1": [10.47, 2.58, 9.52], "Nb2": [3.68, 3.13, -0.03], "Nb3": [6.65, 0.6, 6.44], "Nb4": [0.26, 9.41, 7.47], "Nb5": [9.34, 5.57, 2.59], "Nb6": [10.39, 7.79, 9.98], "Nb7": [5.37, 7.51, 9.48], "Nb8": [9.34, 8.76, 0.7], "Nb9": [3.93, 10.33, 2.14], "Nb10": [6.55, 10.57, 11.23], "Nb11": [3.1, 10.38, 9.17], "Nb12": [10.72, 11.57, 2.55], "Nb13": [5.12, 1.11, 9.78], "Nb14": [1.64, 2.27, 4.47], "Nb15": [2.14, 8.48, 4.59], "Nb16": [8.11, 5.39, 8.42], "Nb17": [1.86, 1.75, 8.07], "Nb18": [5.87, 4.78, 1.79], "Nb19": [5.63, 8.73, 5.91], "Nb20": [1.47, 5.82, 3.43], "Nb21": [4.78, 4.15, 8.22], "Nb22": [3.64, 6.84, 0.79], "Nb23": [1.7, 0.52, 11.79], "Nb24": [6.46, 5.13, 5.18], "Nb25": [0.69, 5.01, 11.75], "Nb26": [6.64, 7.96, 3.22], "Nb27": [9.17, 11.28, 8.78], "Nb28": [8.69, 2.43, 3.81], "Nb29": [9.97, 0.53, 5.99], "Nb30": [5.19, 1.92, 3.35], "O31": [2.79, 11.34, 1.15], "O32": [0.78, 3.27, 8.57], "O33": [10.88, 1.05, 7.68], "O34": [3.73, 1.15, 11.25], "O35": [7.71, 8.61, 1.93], "O36": [5.5, 10.5, 0.78], "O37": [5.22, 9.15, 3.36], "O38": [7.05, 2.05, 2.93], "O39": [9.3, 6.78, 8.54], "O40": [10.98, 8.51, 11.62], "O41": [3.54, 8.6, 1.35], "O42": [7.61, 10.67, 9.28], "O43": [3.34, 0.56, 8.66], "O44": [4.88, 2.85, 1.57], "O45": [8.71, 8.02, 10.79], "O46": [10.67, 11.26, 4.52], "O47": [3.74, 8.68, 8.97], "O48": [4.46, 7.05, 11.06], "O49": [5.46, 6.65, 2.04], "O50": [0.68, 8.82, 5.71], "O51": [0.25, 0.19, 0.81], "O52": [9.5, 3.63, 2.65], "O53": [5.95, 8.1, 7.56], "O54": [1.2, 4.05, 4.24], "O55": [2.27, 4.12, 11.06], "O56": [5.87, 1.33, 8.02], "O57": [7.53, 4.72, 1.22], "O58": [9.52, 0.96, 10.0], "O59": [4.6, 4.92, 0.31], "O60": [10.79, 3.33, 11.17], "O61": [5.64, 4.2, 3.63], "O62": [5.65, 6.83, 4.95], "O63": [2.4, 6.55, 4.9], "O64": [10.42, 2.09, 4.99], "O65": [6.57, 4.01, 8.55], "O66": [7.74, 6.12, 3.52], "O67": [3.76, 8.74, 5.72], "O68": [7.66, 5.62, 6.64], "O69": [9.22, 3.83, 8.86], "O70": [1.75, 1.43, 6.16], "O71": [8.4, 0.6, 7.42], "O72": [2.17, 2.29, 0.83], "O73": [9.35, 0.8, 2.59], "O74": [3.19, 3.01, 7.8], "O75": [5.92, 10.69, 6.22], "O76": [4.64, 3.03, 10.05], "O77": [1.69, 10.52, 7.75], "O78": [6.51, 0.75, 10.94], "O79": [1.98, 6.66, 0.03], "O80": [2.07, 10.57, 10.63], "O81": [9.48, 6.91, 1.29], "O82": [2.92, 5.59, 2.27], "O83": [1.12, 1.07, 3.18], "O84": [2.67, 10.02, 3.59], "O85": [4.35, 5.82, 8.65], "O86": [4.84, 0.18, 3.02], "O87": [6.87, 6.36, 9.53], "O88": [1.31, 7.75, 3.05], "O89": [8.31, 10.37, 0.1], "O90": [0.3, 5.17, 1.65], "O91": [8.21, 0.77, 5.09], "O92": [1.15, 1.26, 10.05], "O93": [5.22, 4.37, 6.32], "O94": [7.29, 8.69, 4.86], "O95": [10.28, 9.82, 2.03], "O96": [6.2, 8.87, 10.42], "O97": [3.42, 2.43, 4.03], "O98": [10.58, 6.01, 3.82], "O99": [10.81, 5.98, 10.52], "O100": [10.35, 9.77, 9.21], "O101": [9.87, 10.46, 6.92], "O102": [5.71, 1.64, 5.25], "O103": [7.9, 3.68, 4.92], "O104": [0.57, 7.92, 8.5], "H105": [4.86, 10.95, 9.82]}}, "gap_in_hse06_ev": 4.3, "gap_in_r2scan_ev": 3.21, "levels": [{"charges": "+1/0", "above_valence_edge_in_hse06_ev": 3.57, "below_conduction_edge_in_hse06_ev": 0.73, "above_valence_edge_in_r2scan_ev": 3.19, "notes_on_hse06": ["Here the spin changes on the atoms beside the H, and hardly on the H itself."]}, {"charges": "0/−1", "above_valence_edge_in_hse06_ev": 3.88, "below_conduction_edge_in_hse06_ev": 0.42, "above_valence_edge_in_r2scan_ev": 2.88, "notes_on_hse06": ["Here the spin changes on the atoms beside the H, and hardly on the H itself."]}], "vertical_levels": [{"from_charge": "0", "to_charge": "+1", "above_valence_edge_in_hse06_ev": 2.54, "below_conduction_edge_in_hse06_ev": 1.76}, {"from_charge": "−1", "to_charge": "0", "above_valence_edge_in_hse06_ev": 2.57, "below_conduction_edge_in_hse06_ev": 1.73}], "u_by_charge_in_hse06_ev": {"0": 0.31}, "states_in_hse06": [{"charge": "+1", "unpaired_electrons": 0, "lowest_of_the_charges_tried_at_fermi_levels": "below 3.57 eV", "formation_energy_in_hse06_ev": 0.65, "formation_energy_in_r2scan_ev": 1.32, "correction_included_in_hse06_ev": 0.0, "bonds_of_the_added_H": "Nb at 1.93, Nb at 1.98 Å", "unpaired_electrons_tried_in_either_method": [0], "starts": {"HSE06": 1, "r²SCAN": 10}, "largest_force_ev_per_angstrom": 0.046, "relaxed_positions_of_atoms_that_moved_over_0.15_angstrom": {"Nb1": [10.53, 3.01, 9.28], "Nb3": [6.4, 0.59, 6.75], "Nb4": [-0.09, 9.22, 7.56], "Nb6": [10.91, 8.28, 10.36], "Nb7": [5.5, 7.69, 9.29], "Nb8": [9.3, 8.8, 0.88], "Nb11": [2.73, 10.21, 9.05], "Nb13": [4.92, 0.96, 9.53], "Nb16": [8.66, 6.11, 8.16], "Nb17": [1.44, 1.12, 8.02], "Nb18": [5.85, 4.61, 1.83], "Nb19": [5.63, 8.89, 5.72], "Nb21": [5.62, 4.12, 8.57], "Nb22": [3.91, 6.87, 0.67], "Nb25": [0.83, 5.27, 11.67], "Nb27": [9.29, 11.55, 8.83], "Nb29": [9.67, 0.35, 5.82], "Nb30": [5.17, 1.82, 3.53], "O32": [1.07, 2.95, 8.52], "O33": [10.73, 0.91, 7.5], "O34": [3.57, 1.18, 11.02], "O35": [7.61, 8.49, 1.85], "O37": [5.21, 9.02, 3.44], "O38": [6.97, 2.17, 2.97], "O39": [9.97, 7.61, 7.98], "O40": [11.25, 8.75, 12.03], "O42": [7.92, 10.95, 9.68], "O43": [5.66, -0.29, 8.22], "O45": [9.12, 8.3, 10.85], "O46": [10.47, 11.13, 4.49], "O47": [3.9, 8.75, 8.93], "O48": [4.82, 7.19, 11.06], "O50": [0.74, 8.79, 5.94], "O53": [5.93, 8.31, 7.42], "O56": [5.7, 2.07, 7.99], "O58": [9.42, 1.54, 9.67], "O60": [10.84, 3.71, 10.91], "O64": [10.29, 1.98, 5.03], "O65": [7.3, 4.41, 8.88], "O68": [7.95, 5.94, 6.55], "O69": [9.79, 4.5, 8.45], "O70": [1.88, 1.68, 6.26], "O71": [8.19, 0.51, 7.42], "O74": [3.18, 0.4, 8.54], "O75": [5.92, 10.75, 5.78], "O77": [1.31, 10.81, 7.72], "O78": [6.16, 0.57, 10.83], "O79": [2.24, 6.73, -0.17], "O83": [1.01, 1.01, 3.34], "O85": [4.95, 5.83, 8.87], "O87": [7.39, 6.95, 9.14], "O89": [8.28, 10.43, 0.36], "O90": [0.33, 5.3, 1.52], "O91": [8.03, 0.77, 5.04], "O92": [0.96, 0.96, 10.06], "O93": [5.59, 4.41, 6.62], "O95": [10.15, 9.81, 2.21], "O96": [6.26, 9.1, 10.3], "O99": [11.01, 6.35, 10.42], "O100": [10.45, 10.07, 9.35], "O101": [9.72, 10.43, 7.02], "O102": [5.53, 1.61, 5.35], "O104": [1.19, 8.62, 8.95], "H105": [4.29, 10.93, 9.91]}}, {"charge": "0", "unpaired_electrons": 1, "carriers": "on or beside the defect", "lowest_of_the_charges_tried_at_fermi_levels": "above 3.57 eV and below 3.88 eV", "formation_energy_in_hse06_ev": 4.22, "formation_energy_in_r2scan_ev": 4.5, "bonds_of_the_added_H": "Nb at 1.90, Nb at 1.94 Å", "atoms_with_most_spin": [{"atom": "Nb13", "spin": 0.65, "from_the_added_atom_angstrom": 1.9, "bonds": "O at 1.85, H at 1.94, O at 2.00, O at 2.04, O at 2.05, O at 2.10 Å"}], "other_minima": [{"uncorrected_energy_over_this_in_hse06_ev": 0.45, "unpaired_electrons": 1}], "unpaired_electrons_tried_in_either_method": [1], "starts": {"HSE06": 2, "r²SCAN": 12}, "largest_force_ev_per_angstrom": 0.021, "relaxed_positions_of_atoms_that_moved_over_0.15_angstrom": {"Nb10": [6.67, 10.5, 11.29], "O42": [7.74, 10.65, 9.38], "O78": [6.36, 0.53, 10.87], "O104": [0.43, 7.87, 8.41], "H105": [4.83, 10.94, 9.41]}}, {"charge": "−1", "unpaired_electrons": 0, "carriers": "on or beside the defect", "lowest_of_the_charges_tried_at_fermi_levels": "above 3.88 eV", "formation_energy_in_hse06_ev": 8.1, "formation_energy_in_r2scan_ev": 7.38, "correction_included_in_hse06_ev": 0.08, "bonds_of_the_added_H": "Nb at 1.91, Nb at 1.97, Nb at 2.11 Å", "other_minima": [{"uncorrected_energy_over_this_in_hse06_ev": 0.09, "unpaired_electrons": 0}, {"uncorrected_energy_over_this_in_hse06_ev": 0.16, "unpaired_electrons": 2, "carriers": "some trapped elsewhere in the film"}], "unpaired_electrons_tried_in_either_method": [0, 2], "starts": {"HSE06": 3, "r²SCAN": 13}, "largest_force_ev_per_angstrom": 0.032, "relaxed_positions_of_atoms_that_moved_over_0.15_angstrom": {"Nb1": [10.44, 2.81, 9.43], "Nb3": [6.31, 0.56, 6.73], "Nb4": [0.34, 9.65, 7.58], "Nb6": [10.62, 8.04, 10.08], "Nb7": [5.44, 7.69, 9.39], "Nb10": [6.58, 10.66, 11.36], "Nb11": [3.4, 10.71, 8.89], "Nb13": [5.02, 0.94, 9.69], "Nb16": [8.44, 5.86, 8.29], "Nb17": [1.48, 1.41, 8.07], "Nb18": [5.84, 4.65, 1.87], "Nb19": [5.67, 8.79, 5.77], "Nb21": [5.44, 4.07, 8.6], "Nb22": [3.8, 6.83, 0.72], "Nb25": [0.76, 5.16, 11.72], "Nb27": [9.19, 11.46, 8.79], "Nb29": [9.69, 0.39, 5.85], "Nb30": [5.13, 1.87, 3.5], "O32": [0.95, 3.14, 8.52], "O33": [10.65, 1.0, 7.59], "O39": [9.66, 7.18, 8.35], "O40": [11.09, 8.64, 11.75], "O42": [7.77, 10.78, 9.51], "O43": [5.15, -0.35, 8.09], "O45": [8.9, 8.19, 10.76], "O46": [10.45, 11.18, 4.45], "O47": [4.01, 8.92, 8.94], "O48": [4.63, 7.11, 11.05], "O50": [0.81, 8.96, 5.88], "O53": [5.97, 8.25, 7.44], "O56": [5.87, 1.95, 8.08], "O57": [7.45, 4.6, 1.22], "O58": [9.3, 1.33, 9.81], "O60": [10.76, 3.55, 11.04], "O64": [10.3, 2.0, 5.0], "O65": [7.1, 4.33, 9.04], "O68": [7.83, 5.8, 6.57], "O69": [9.55, 4.2, 8.61], "O70": [1.75, 1.73, 6.2], "O71": [8.13, 0.39, 7.38], "O74": [3.21, 1.19, 8.59], "O75": [5.98, 10.67, 5.83], "O77": [1.64, 10.99, 7.71], "O79": [2.12, 6.68, -0.06], "O80": [2.34, 10.83, 10.38], "O83": [1.01, 1.01, 3.28], "O85": [4.77, 5.75, 8.83], "O87": [7.16, 6.81, 9.25], "O89": [8.34, 10.4, 0.25], "O91": [8.05, 0.79, 5.04], "O92": [0.87, 1.14, 10.07], "O93": [5.47, 4.3, 6.61], "O94": [7.36, 8.55, 4.79], "O96": [6.19, 9.03, 10.42], "O99": [10.93, 6.18, 10.46], "O100": [10.47, 10.06, 9.29], "O102": [5.52, 1.57, 5.37], "O104": [0.88, 8.32, 8.7], "H105": [4.84, 10.93, 10.21]}}], "notes_on_the_results": {"warnings": ["A later check found that this learned potential's quench tends to leave Nb₂O₅ too open. We haven't tested how that affects the defects."]}}